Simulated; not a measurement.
{"material": "A free film of polar orthorhombic (Pca2₁) HfO2 with (001) faces, 6 layers of cations thick, at -1.5% biaxial strain, with 1 × (OH⁻ added on the polarisation's positive face and H⁺ added on its negative one) in the cell", "series": ["A free film of polar orthorhombic (Pca2₁) HfO2 with (001) faces, 6 layers of cations thick, with 1 × (OH⁻ added on the polarisation's positive face and H⁺ added on its negative one) in the cell. What changes is the strain.", "A free film of polar orthorhombic (Pca2₁) HfO2 with (001) faces, 6 layers of cations thick, at -1.5% biaxial strain. What changes is what cancels the polarisation's bound charge.", "A free film of a compound in the phase polar orthorhombic (Pca2₁) with (001) faces, 6 layers of cations thick, at -1.5% biaxial strain, with 1 × (OH⁻ added on the polarisation's positive face and H⁺ added on its negative one) in the cell. What changes is the compound."], "method": "Plane-wave PAW DFT in VASP 6.6.1, with static nuclei and a 600 eV cutoff, on a neutral periodic film of Hf12O25H2 with 14 Å of vacuum and a dipole correction. It was cut from the crystal's r²SCAN+rVV10 structure (indexed on a cell of 5.225, 5.015 and 5.038 Å at 90.0°, 90.0° and 90.0°), with a face of 4.939 × 5.146 Å at 90.0°. Energies are on a 2×2 k-mesh that is shifted off Γ. Levels are on a 2×2 one with Γ, which can miss a band's edge, and so are HSE06's energies, as differences from r²SCAN+rVV10's. One-shot HSE06 is HSE06's energy and levels on r²SCAN+rVV10's orbitals, without self-consistency. There is no vibrational energy, substrate or electrode. The learned potential PET-MAD, with an electrostatic term of ours, relaxed 792 arrangements of a face on 1 cut of the crystal, with the inside held, and then 38 whole films. It also relaxed 2 starts made from the forms that like films take at another thickness or strain, in a smaller cell or in a like compound. With steps from PET-MAD, r²SCAN+rVV10 relaxed 2 structures, and this is the lowest that keeps the phase. The others ended +0.01 eV from it. No larger cell was searched, and no other phase unless this film or a like one fell into it. Every atom was free, with no symmetry. The other functionals' values are single points on that structure and on its crystal's. By our own marks, a film keeps its phase if at most a twentieth of its middle layers' bonds break, as few are new, and as vectors they lie within 0.35 Å of the crystal's on average. A bond that moves by over 1.2 Å counts as broken.", "known_errors": ["We have no measured energy for this sort of ending.", "The crystals' ionisation energies in HSE06, one-shot or self-consistent, against 9 from photoemission on oxides and GaN: 7% off on average (our mark is 10%), and 3 are too large in size; the changes between them are 71% off (mark 50%), and 24 of 27 go the right way. This missed our marks.", "A search with twice the effort, from another seed, found a lower form, by over 0.02 J/m², in 3 of 34 films with an ending or moved ions that keep their phase. The largest gain was 0.09 J/m², or 8% of their mean surface energy.", "The records give the forms so found, but a film with no such start may have missed as much.", "With hydrogen on the faces, the levels depend on which of several nearly tied arrangements is lowest. In 33 of our first 94 watered films with several forms, those within 0.1 eV of each other differed by over 0.5 eV in the vacuum's step, and by up to 1.9 eV, or 30% of an ionisation energy.", "In PBEsol, Quantum ESPRESSO's energies for each area differ from VASP's by 1.1% on average, in 82 of our bare films.", "On average over the 348 of our bare HfO2 films that had both, one-shot HSE06 differs from self-consistent HSE06 by 0.3% in the energy for each area, +0.05 eV (+0.6%) in the ionisation energy and +0.13 eV (+2.5%) in the gap.", "Another code, our DFT code, with its own PAW files, puts the polar, antipolar and tetragonal crystals' r²SCAN+rVV10 energies over the monoclinic's within 2.1 meV per cation of VASP's, and within 3.5%."], "doubts": ["Some of these results are doubtful; see the notes after them."], "thickness_at_the_crystal's_density_nm": 1.53, "r²SCAN+rVV10_phase": "Of the 42 bonds that its middle has as cut, it has broken 0, and it has made 0 new. As vectors they lie 0.04 Å from the crystal's. The coordination there is 6.8. So it keeps its phase.", "energies": {"about": "The film's energy over that of its crystal under the same strain and the gases, for the area of its two faces, so it's their mean. The cell takes up 1 H2O, as free molecules at 0 K.", "surface_energy_J_per_m2": {"r²SCAN+rVV10": 1.58, "r²SCAN": 1.372, "PBEsol": 1.27, "LDA": 1.379, "one-shot HSE06": 1.291, "HSE06": 1.286, "spread_as_percent_of_the_main_value": 20}, "the_compound's_usual_phase": "monoclinic (P2₁/c)", "the_film's_energy_over_that_phase's_crystal_and_the_gases_meV_per_cation": {"r²SCAN+rVV10": 487.2, "r²SCAN": 456.2, "PBEsol": 419.8, "LDA": 414.4, "one-shot HSE06": 439.5, "HSE06": 438.7}, "its_own_crystal's_part_of_that_meV_per_cation": {"r²SCAN+rVV10": 69.4, "r²SCAN": 93.3, "PBEsol": 84.0, "LDA": 49.7, "one-shot HSE06": 98.1, "HSE06": 98.6}, "energy_of_the_change_from_the_bare_film_eV": {"for": "each pair of charges", "r²SCAN+rVV10": -0.926, "r²SCAN": -0.509, "PBEsol": -0.713, "LDA": -1.52, "one-shot HSE06": -0.17, "HSE06": -0.162, "methods_agree_on_the_sign": "yes"}}, "r²SCAN+rVV10_stress": {"about": "The film's stress beyond its crystal's, as the mean of its two faces. It's positive where a face would shrink, and x is along the cell's first axis.", "surface_stress_N_per_m": {"xx": 2.86, "yy": 0.07, "xy": 1.89}, "the_crystal's_own_GPa": {"xx": -7.86, "yy": -8.32, "xy": -0.03}}, "r²SCAN+rVV10_polarisation": {"the_crystal's_bound_charge_by_formal_charges": "0.93 e on each face of the cell (59 μC/cm²), positive on the bottom", "opposite_charge_of_the_moved_ions_e": 1, "cations'_mean_shift_against_the_anions_along_x_y_and_the_normal_A": {"in_the_crystal": [0.0, 0.0, -0.296], "in_the_film's_middle": [-0.003, 0.0, -0.316]}, "about_that_shift": "The film's is the crystal's, plus the mean change in each middle cation's offset from the centre of the 8 anions that are its nearest in the unstrained crystal.", "that_shift_in_the_middle_along_the_crystal's_as_percent_of_it": 107}, "levels_eV": {"the_top's_vacuum_over_the_bottom's": {"r²SCAN+rVV10": 0.36, "r²SCAN": 0.35, "PBEsol": 0.33, "LDA": 0.34, "HSE06": 0.28}, "about_the_edges": "Against the vacuum beside each face. The film's own edges are its last filled and first empty levels, wherever in the film they lie. The crystal's edges are those of the bulk, placed by the mean potential at the middle layers' cations, so they leave out surface states and confinement.", "the_film's_own_edges": {"r²SCAN+rVV10": {"top": {"ionisation_energy": 6.66, "electron_affinity": 2.95}, "bottom": {"ionisation_energy": 6.33, "electron_affinity": 2.61}, "gap": 3.71}, "one-shot HSE06": {"top": {"ionisation_energy": 7.45, "electron_affinity": 2.52}, "bottom": {"ionisation_energy": 7.11, "electron_affinity": 2.18}, "gap": 4.93}, "HSE06": {"top": {"ionisation_energy": 7.41, "electron_affinity": 2.51}, "bottom": {"ionisation_energy": 7.13, "electron_affinity": 2.23}, "gap": 4.9}}, "the_crystal's_edges": {"r²SCAN+rVV10": {"top": {"ionisation_energy": 7.22, "electron_affinity": 2.22}, "bottom": {"ionisation_energy": 6.88, "electron_affinity": 1.89}, "gap": 5.0}, "one-shot HSE06": {"top": {"ionisation_energy": 7.97, "electron_affinity": 1.71}, "bottom": {"ionisation_energy": 7.63, "electron_affinity": 1.38}, "gap": 6.26}, "HSE06": {"top": {"ionisation_energy": 7.92, "electron_affinity": 1.76}, "bottom": {"ionisation_energy": 7.64, "electron_affinity": 1.47}, "gap": 6.16}}}, "r²SCAN+rVV10_structure": {"about": "Coordinations are Hoppe's effective ones, with their weighted bond lengths. An anion's charge is Bader's, with its hydrogens'. A face's anions are those down to 1.2 Å under its outer layer of cations.", "space_group_within_0.05_A": "P1", "its_cut_leaves_two_like_faces": false, "the_crystal": {"coordination": 6.8, "bond_A": 2.118, "bader_charge_e": 2.66, "anions": ["4 O on 3 cations at 2.09 Å, -1.32 e", "4 O on 4 cations at 2.16 Å, -1.33 e"]}, "layers_of_cations_from_the_top": {"coordination": [5.8, 6.7, 6.8, 6.8, 6.8, 5.6], "bond_A": [2.086, 2.119, 2.119, 2.119, 2.12, 2.072], "bader_charge_e": [2.61, 2.66, 2.66, 2.66, 2.66, 2.62]}, "spacings_between_them_A": [2.523, 2.552, 2.535, 2.536, 2.458], "their_changes_from_the_crystal's_percent": [-0.9, 0.3, -0.4, -0.4, -3.4], "each_face's_anions_and_any_foreign_ones_inside": {"top": ["1 O on 2 cations at 2.00 Å, -1.25 e", "2 O on 3 cations at 2.15 Å, -1.35 e", "1 OH on 2 cations at 2.16 Å, -0.68 e"], "bottom": ["2 O on 2 cations at 1.98 Å, -1.28 e", "1 O on 4 cations at 2.18 Å, -1.35 e", "1 OH on 2 cations at 2.21 Å, -0.70 e"]}, "cell_A": [[4.939, 0.0, 0.0], [0.0, 5.146, 0.0], [0.0, 0.0, 29.8]], "fractional_positions": {"H": "0.6185 0.6281 0.7656; 0.2815 0.3997 0.2344", "O": "0.5436 0.7723 0.7490; 0.4867 0.2849 0.7440; 0.0775 0.8761 0.6870; 0.9341 0.3706 0.6834; 0.5480 0.7455 0.6614; 0.4583 0.2454 0.6595; 0.0805 0.6282 0.5974; 0.9206 0.1280 0.5972; 0.5451 0.7608 0.5767; 0.4532 0.2601 0.5764; 0.0787 0.8755 0.5124; 0.9203 0.3749 0.5124; 0.4535 0.2416 0.4913; 0.5460 0.7419 0.4908; 0.0842 0.6224 0.4288; 0.9167 0.1236 0.4272; 0.4522 0.2584 0.4066; 0.5474 0.7587 0.4044; 0.0851 0.8834 0.3464; 0.9004 0.3943 0.3462; 0.4346 0.2470 0.3230; 0.5329 0.7442 0.3155; 0.8716 0.0987 0.2736; 0.0734 0.6314 0.2585; 0.4271 0.2698 0.2378", "Hf": "0.7060 0.0460 0.7047; 0.2950 0.5270 0.7033; 0.2623 0.9664 0.6199; 0.7352 0.4684 0.6188; 0.7281 0.0345 0.5338; 0.2708 0.5346 0.5336; 0.2668 0.9675 0.4486; 0.7310 0.4651 0.4486; 0.2669 0.5352 0.3646; 0.7226 0.0368 0.3624; 0.2374 0.9748 0.2812; 0.7390 0.4515 0.2809"}}, "notes_on_the_results": {"doubts": ["The bare film leaves this phase, so the energy of the change from it includes that, and is only rough. "]}, "run_times": ["a crystal's r²SCAN+rVV10 relaxation in VASP, with steps from PET-MAD, 2 runs (12 atoms): 430 to 451 s each on 8 vCPUs (AMD EPYC).", "a search of the faces with the learned potential PET-MAD, 5 runs (36 to 39 atoms): 208 to 671 s each on 16 vCPUs (AMD EPYC, Intel Xeon).", "a film's r²SCAN+rVV10 relaxation in VASP, with steps from PET-MAD, 13 runs (36 to 39 atoms): 528 to 3,325 s each on 16 vCPUs (AMD EPYC, Intel Xeon).", "relaxations with the learned potential PET-MAD, 3 runs (36 to 39 atoms): 31 to 75 s each on 8 vCPUs (AMD EPYC).", "a film's single points in VASP, in r²SCAN+rVV10, r²SCAN, PBEsol and the LDA, with Bader's charges by critic2, 2 runs (36 to 39 atoms): 479 to 519 s each on 16 vCPUs (AMD EPYC, Intel Xeon).", "a film's one-shot HSE06 single point in VASP, after one in r²SCAN+rVV10, 2 runs (36 to 39 atoms): 312 to 447 s each on 16 vCPUs (AMD EPYC).", "a film's HSE06 single point in VASP, after one in r²SCAN+rVV10, 2 runs (36 to 39 atoms): 1,444 to 1,643 s each on 32 vCPUs (Intel Xeon).", "a crystal's single points in VASP, in r²SCAN+rVV10, r²SCAN, PBEsol and the LDA, with Bader's charges by critic2, 3 runs (12 atoms): 144 to 257 s each on 8 vCPUs (AMD EPYC).", "a crystal's one-shot HSE06 single point in VASP, after one in r²SCAN+rVV10, 4 runs (12 atoms): 81 to 135 s each on 8 vCPUs (AMD EPYC).", "a crystal's HSE06 single point in VASP, after one in r²SCAN+rVV10, 2 runs (12 atoms): 427 to 461 s each on 16 vCPUs (AMD EPYC, Intel Xeon).", "a crystal's HSE06 single point in VASP, after one in r²SCAN+rVV10, 2 runs (12 atoms): 583 to 599 s each on 32 vCPUs (AMD EPYC).", "a crystal's r²SCAN+rVV10 relaxation in VASP, with steps from PET-MAD (12 atoms): 473 s on 16 vCPUs (AMD EPYC).", "a crystal's single points in VASP, in r²SCAN+rVV10, r²SCAN, PBEsol and the LDA, with Bader's charges by critic2 (12 atoms): 176 s on 16 vCPUs (AMD EPYC).", "a film's relaxation in VASP, with steps from PET-MAD, with no result: 3,603 s on 16 vCPUs (Intel Xeon).", "a molecule's r²SCAN+rVV10 relaxation in VASP, and its single points in the other functionals (3 atoms): 457 s on 16 vCPUs (AMD EPYC)."]}